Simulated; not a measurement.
{"formula": "C10H10CoN4O4", "space_group": "P2_1/c", "property": "band gap", "method": {"name": "HSE06, without phonons or spin–orbit coupling", "program": "dft", "known_error": "In our tests on 44 magnetic insulators of 3d metals, HSE06 missed the measured gap, mostly an edge of absorption, by 0.7 eV on average, and was usually too wide."}, "notes": ["The least direct gap is taken within one spin.", "Excitations within a partly filled d shell can absorb light far below this gap.", "Coordinates of k are in the reciprocal axes of the conventional cell.", "The remaining notes are on the crystal's structure and ground state.", "r²SCAN+rVV10 can choose the wrong magnetic order, or give one to a crystal that really has none."], "caution": "The crystal's structure or ground state is in some doubt; see the notes after the results.", "structure": {"cell": {"a": 8.166, "b": 4.998, "c": 14.157, "beta": 122.14}, "sites": [["Co", "2a", 0, 0, 0], ["C", "4e", 0.0749, 0.0131, 0.6481], ["C", "4e", 0.2067, 0.1508, 0.7606], ["C", "4e", 0.388, 0.2331, 0.556], ["C", "4e", 0.4183, 0.7144, 0.3901], ["C", "4e", 0.4369, 0.6, 0.6476], ["O", "4e", 0.046, 0.6641, 0.9289], ["O", "4e", 0.0868, 0.7359, 0.1421], ["N", "4e", 0.2984, 0.0687, 0.0799], ["N", "4e", 0.3899, 0.0188, 0.8324], ["H", "4e", 0.1269, 0.1562, 0.803], ["H", "4e", 0.2328, 0.1442, 0.246], ["H", "4e", 0.2995, 0.688, 0.8885], ["H", "4e", 0.3051, 0.0672, 0.504], ["H", "4e", 0.4179, 0.7801, 0.6824]], "relaxed_in": "r²SCAN+rVV10", "starting_structure": "a measured one from the Crystallography Open Database"}, "values": {"band_gap_eV": 4.46, "gap_type": "indirect", "valence_top_at": "zone-boundary point k = (0.5, 0.5, −0.5)", "conduction_bottom_at": "Γ", "least_direct_gap_eV": 4.58, "least_direct_gap_at": "Γ"}, "ground_state": {"method": "r²SCAN+rVV10", "program": "dft", "energy_above_hull_meV_per_atom": 186, "band_gap_eV": 1.67, "magnetic_order": "ferromagnetic", "kind_of_order_is_decided_in_this_method": false}, "notes_on_the_results": {"notes": ["Both edges belong to the minority spin.", "The remaining notes are on the crystal's structure and ground state.", "Its volume ends 5% smaller than in the measured structure from which it began. The calculation leaves out thermal and zero-point expansion.", "The magnetic order is undecided, since the lowest states are too close to rank with confidence."]}, "run_times": {"this_property": ["HSE06 single point with band energies (58 atoms, 18 k-points, bands at 6 k-points, spin-polarised): 2.4 min on 16 vCPUs (AMD EPYC)."]}}